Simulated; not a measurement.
{"what": "One Ar atom of 75 eV hits bare Mo(110), along the normal, as an ion from a plasma would", "aimed_at": "a point 0.1 Å from the middle of the widest gap between the top atoms", "series": "Other records change one of the energy, the projectile, the angle, the aim and the surface.", "method": "Born–Oppenheimer dynamics on r²SCAN forces from plane-wave PAW DFT in VASP, at a cutoff of 400 eV, with the PAW files Mo_sv_GW and Ar_GW, the Γ point, Gaussian smearing of 0.2 eV and no dipole correction. Our script moved the atoms by velocity Verlet, with a varying time step. The slab was relaxed in r²SCAN, to forces of 0.03 eV/Å, and starts at rest, with no thermal or zero-point motion. The Ar arrives as a neutral atom with 75 eV far from the surface, and stands for an ion that has been neutralised on its way in. The atoms at the slab's back are on weak springs, with friction and a mass of at least 16 daltons, so that they take up the shock as a deep solid would. Atoms over 5.4 Å to the side of the first contact have a weaker friction, which takes up what would have spread sideways, unless the projectile has touched them or they're off their sites. Spin-polarised states are tried as atoms come loose, but only for H and for those with two or more unpaired electrons when free, and not always for fast ones, which can be taken out from 1 Å beyond a bond's length. If a trial's state is lower, and the atom or group that gains the moment is loose, that gets the difference back as motion, having been pulled back by too high a state. Otherwise the difference is lost. Whatever comes clear of the slab is taken out of the cell, and its energy is corrected for the rest of its way by calculating it and the slab apart. The run ends 60 fs after the last atom had 1 eV or was on its way out, or at a limit of time or steps. It goes on for up to 510 fs after the hardest collision while a halogen, or a projectile heavier than He, is driven in and most of the energy is potential, since it may then rebound. If a bond has changed, an atom other than H is over 2 Å from its place, or the slab has gained or lost an atom, it's then relaxed with its back held, which is a sudden quench.", "surface": "The slab was cut from the bulk crystal, with 5 atomic layers. The lowest 2 are held at the bulk's places. For this impact it was repeated sideways, to 2.17 times the area. The cell is Mo₁₃₀, over 182 Å², and 8.8 Å thick. Here only 26 atoms count as its back, and the rest are free.", "known_errors": "This is one trajectory, and no yield or mean. The first collision changes smoothly with the aim and the energy, but what leaves and what damage stays can change wholly with a shift of a few tenths of an Å, as a real surface's vibrations would bring. The surface is undamaged, where one under a plasma is soon disordered. The electrons stay in their ground state, so an ion's neutralisation energy and any heating of the electrons are left out. Along the part of its path that lies no more than 1 Å outside the slab, Lindhard and Scharff's formula puts the projectile's loss to them at 4.0 eV (5% of its energy), which is only a rough guide for so slow an atom. The usual cells' sizes and frictions were tested with the learned potential NEP89 and a ZBL repulsion, on 780 impacts of Ar at 25 to 75 eV on 13 surfaces, against cells of about 800 to 1,500 atoms, which for the amorphous ones were wider but no deeper. The projectile's fate was the same in 97%, and the energy that it kept differed by a mean 0.4% of the impact's. Where either cell lost an atom off its top, both lost as many in about 70%. The counts of broken bonds differed by 28% of their mean. In r²SCAN this method passed our check against measured scattering and trapping of noble gases on Pt and W, which doesn't test damage or sputtering. For Xe of 4 to 14 eV on Pt(111), the 89 of 96 trajectories that left at the measured angles lost a mean 47% of their energy, against 53% measured at 800 K (Rettner, Barker and Bethune, Phys. Rev. Lett. 67, 2183 (1991), read off a later replot). Their mean error was 11% of the loss, and 34% of its larger changes, of which 94% had the right sign. That met the mark that we had set beforehand. Of He atoms of 8, 15 and 25 eV on W(100), in a narrower cell of 64 atoms with the c(2×2) reconstruction, 0 of 32, 4 of 32, 9 of 32 weren't reflected, which a thin slab and a short run overstate, against 1%, 6%, 20% measured (van Gorkum and Kornelsen, Radiat. Eff. 52, 25 (1980)). That met the mark that we had set beforehand.", "doubts": ["Some of these results are doubtful; see the notes after them."], "depths": "Depths count down from the host's top, which is the highest atom of its own elements in the slab at rest, outside any loose molecule, and are negative above that. Bonds are judged by distance.", "first_atoms_near_the_line_of_flight_in_r²SCAN": [{"atom": "Mo", "depth_Å": 0.0, "off_the_line_by_Å": 1.56, "bonded_to": "10 Mo", "its_shortest_bond_Å": 2.64, "Bader_charge_e": -0.06}, {"atom": "Mo", "depth_Å": 0.0, "off_the_line_by_Å": 1.72, "bonded_to": "10 Mo", "its_shortest_bond_Å": 2.64, "Bader_charge_e": -0.06}, {"atom": "Mo", "depth_Å": 0.0, "off_the_line_by_Å": 1.75, "bonded_to": "10 Mo", "its_shortest_bond_Å": 2.64, "Bader_charge_e": -0.06}, {"atom": "Mo", "depth_Å": 2.12, "off_the_line_by_Å": 0.51, "bonded_to": "14 Mo", "its_shortest_bond_Å": 2.64, "Bader_charge_e": 0.06}], "outcome_in_r²SCAN": "The Ar is reflected, and keeps 2.27 eV (3.0% of its energy). Nothing else leaves within 703 fs. Once relaxed, atoms of the slab that have moved by over 1 Å: 1 Mo (it began level with the host's top). The furthest move is 13.51 Å. Bonds between its remaining atoms that are broken: 9 Mo–Mo. New ones: 3 Mo–Mo (2.38 to 2.83 Å).", "the_trajectory_in_r²SCAN": {"fs": 703, "steps": 204, "the_projectile's_greatest_depth_Å": 1.13, "its_closest_approaches_Å": {"Mo": 1.31}, "what_came_clear": [{"what": "Ar", "through": "the top", "clear_after_fs": 310, "kinetic_energy_far_away_eV": 2.27, "degrees_from_the_normal": 15, "turned_by_degrees": 165, "cost_of_the_rest_of_its_way_when_taken_out_eV": 0.02}], "greatest_kinetic_energy_of_one_of_the_slab's_atoms_eV": {"Mo": {"in_the_trajectory": 35.92, "from_a_head-on_collision_of_two_free_atoms": 62.26}}, "where_the_energy_is_at_the_end_eV": {"the_motion_of_all_that_left": 2.27, "the_motion_of_all_that_stayed": 13.27, "potential_energy": 19.3, "taken_up_by_friction": 40.26, "lost_by_the_total's_error": -0.1}, "some_steps": {"columns": ["fs", "the projectile's depth, Å", "its kinetic energy, eV", "its nearest atom, Å", "the slab's kinetic energy, eV", "the potential energy, eV"], "rows": [[0.7, -3.92, 75.03, "Mo 4.22", 0.0, -0.03], [4.1, -3.27, 74.98, "Mo 3.62", 0.0, 0.04], [7.5, -2.62, 74.61, "Mo 3.05", 0.0, 0.4], [10.9, -1.97, 73.41, "Mo 2.51", 0.0, 1.59], [14.4, -1.32, 69.44, "Mo 2.05", 0.03, 5.51], [18.1, -0.68, 58.49, "Mo 1.72", 0.44, 16.07], [22.1, -0.04, 48.47, "Mo 1.67", 3.14, 23.41], [26.4, 0.61, 42.88, "Mo 1.61", 7.6, 24.32], [30.4, 1.05, 11.26, "Mo 1.31", 19.13, 44.99], [68.8, 0.84, 1.72, "Mo 2.51", 46.98, 26.59], [163.4, -0.83, 1.39, "Mo 2.57", 23.21, 41.0], [225.9, -2.69, 2.33, "Mo 3.10", 23.23, 34.2], [305.7, -5.28, 2.29, "Mo 4.54", 19.32, 32.98], [349.4, null, null, null, 17.11, 32.58], [685.0, null, null, null, 11.72, 21.56]]}}, "the_hardest_collision": {"about": "The step with the greatest force on the projectile, before anything had left. Its potential energy counts from the slab at rest and the projectile far away, and is a single point in each method on r²SCAN's structures. ", "fs": 30.4, "depth_Å": 1.05, "nearest_atom": "Mo", "distance_Å": 1.31, "r²SCAN_force_eV_per_Å": 138.6, "the_projectile's_kinetic_energy_eV": 11.26, "potential_energy_eV": {"r²SCAN": 44.98, "r²SCAN+rVV10": 44.73, "PBEsol": 43.27, "RPBE": 45.95}, "the_methods'_spread": "2.68 eV, which is 4% of the impact's energy"}, "afterwards": {"about": "The slab was relaxed in r²SCAN to forces of 0.04 eV/Å, which can leave a few tenths of an eV of strain. The lasting energy is that of this slab, and of each atom or group that was taken out, relaxed and at rest, over the untouched slab's and the free projectile's. The other methods' are single points on r²SCAN's structures. One k-point couples the damage to its periodic images, so each method's value includes +0.52 eV, by which a shifted 2×2 mesh changes r²SCAN's on the same structures.", "lasting_energy_eV (negative is downhill)": {"r²SCAN": 2.97, "r²SCAN+rVV10": 3.06, "PBEsol": 3.04, "RPBE": 2.79}, "methods_on_its_sign": "they agree", "starting_places_with_no_like_atom_within_1_Å": "1 Mo", "the_furthest_moves_of_over_1_Å": ["Mo from 0.64 -1.60 0.00 to 4.90 -14.29 1.80"]}, "starting_structure": {"about": "36 atoms at and beneath the first contact, relaxed in r²SCAN. All places are in Cartesian Å, with x and y from the aim, and z from the host's top. The line of flight crosses x = y = 0 at z = 0.00.", "cell": [[8.532, -10.725, 0.0], [13.745, 4.022, 0.0], [0.0, 0.0, 22.8]], "atoms": ["Mo 1.12 1.08 0.00", "Mo 0.64 -1.60 0.00", "Mo -1.73 -0.26 0.00", "Mo -1.25 2.42 0.00", "Mo 3.49 -0.26 0.00", "Mo -2.20 -2.94 0.00", "Mo 1.59 3.76 0.00", "Mo 3.01 -2.94 0.00", "Mo -4.10 1.08 0.00", "Mo 0.17 -4.28 0.00", "Mo 3.96 2.42 0.00", "Mo -4.57 -1.60 0.00", "Mo -0.78 5.11 0.00", "Mo -3.62 3.76 0.00", "Mo -0.31 0.41 -2.12", "Mo 2.06 -0.93 -2.12", "Mo -0.78 -2.27 -2.12", "Mo 2.54 1.75 -2.12", "Mo 0.17 3.09 -2.12", "Mo -2.68 1.75 -2.12", "Mo -3.15 -0.93 -2.12", "Mo 1.59 -3.61 -2.12", "Mo 4.91 0.41 -2.12", "Mo -2.20 4.43 -2.12", "Mo 4.43 -2.27 -2.12", "Mo -1.25 -4.95 -2.12", "Mo -3.62 -3.61 -2.12", "Mo 3.01 4.43 -2.12", "Mo -5.52 0.41 -2.12", "Mo 1.12 1.08 -4.37", "Mo 0.64 -1.60 -4.37", "Mo -1.73 -0.26 -4.37", "Mo -1.25 2.42 -4.37", "Mo 3.49 -0.26 -4.37", "Mo -2.20 -2.94 -4.37", "Mo 1.59 3.76 -4.37"]}, "notes_on_the_results": {"doubts": ["The run reached its limit of time at 703 fs, while an atom was still fast or loose or might rebound, so more might yet have happened."]}, "run_times": ["r²SCAN relaxation in VASP, 2 runs (130 atoms): 4,029 to 4,378 s each on 32 vCPUs (AMD EPYC).", "single points of a free atom or molecule in VASP, in several spin states (r²SCAN) (1 atoms): 32 s on 16 vCPUs (AMD EPYC).", "a leg of a r²SCAN trajectory in VASP, 5 runs (131 atoms): 9,843 to 12,428 s each on 32 vCPUs (AMD EPYC).", "single points in VASP (r²SCAN, r²SCAN+rVV10, PBEsol, RPBE), 3 runs (130 to 131 atoms): 1,985 to 4,562 s each on 32 vCPUs (AMD EPYC).", "single points of a free atom or molecule in VASP, in several spin states (r²SCAN, r²SCAN+rVV10, PBEsol, RPBE) (1 atoms): 54 s on 16 vCPUs (AMD EPYC).", "r²SCAN relaxation in VASP, after an impact (130 atoms): 6,590 s on 32 vCPUs (AMD EPYC).", "single point in VASP (r²SCAN), 2 runs (130 atoms): 2,693 to 3,817 s each on 32 vCPUs (Intel Xeon).", "r²SCAN single point in VASP, with Bader's charges by critic2 (130 atoms): 1,314 s on 32 vCPUs (AMD EPYC)."]}